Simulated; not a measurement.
{"formula": "Pu2ZnSi3", "space_group": "Fmmm", "property": "orbital make-up of the electronic states", "method": {"name": "r²SCAN, with Löwdin's projections of the states", "program": "our DFT code", "known_error": "In our tests on 61 crystals, our DFT code and VASP agreed within 0.05 eV on a centre and 1 point on a share nine times in ten, but another choice of orbitals often changes a share by 10 to 60% of itself, and typically moves a centre by 0.1 eV, or by 0.3 for an early metal's d and 0.7 for a metal's p."}, "notes": ["Our DFT code projects the states on free atoms' orbitals, made orthogonal by Löwdin's method, and our own script averages over energy, so counts and shares are approximate.", "A shell's centre is the mean energy of the middle 80% of its filled states, over all its element's atoms, and its marks are the means around their 10% and 90% points. Its count includes its share of the bonds, so a formally empty shell has one too.", "In our tests against measurement (in arXiv:1505.05245 and arXiv:2007.11150), r²SCAN put the d states of Zn and Cd 1.6 to 3.2 eV too high.", "Energies are from the Fermi level, and states are counted down to −12 eV, or −17 for Pu 6d, Zn 3d and Si 3p. A shell may have gaps between its marks, so its centre is a mean and needn't be a level. Weight in a distant band can pull a mark far out, and the centre too.", "In reality the 5f states of Pu are much changed by spin–orbit coupling and by correlation, which are left out, so their figures are only a rough guide.", "Densities of states are of both spins, and are converged to about 5%, except beside narrow peaks and in dips. Those at the Fermi level are averaged over about 0.1 eV, so beside a steep edge they take in its tail.", "The rest of the states lies in shells that aren't named, such as most elements' outer s, or in no orbital, as between the atoms. Most metals' empty p shells aren't projected on, so their neighbours' counts and shares take in part of that weight.", "The d shell of Pu is wide enough to take in part of the neighbours' states, so its weight in the filled states and at the Fermi level can be too high.", "The remaining notes are on the crystal's structure and ground state.", "A partly filled 5f shell has several states in r²SCAN, and a calculation can end in one that is up to 0.1 eV per atom above the lowest, with another gap and another ranking of the magnetic orders. In our tests, r²SCAN's volumes for metals with moments on plutonium ran from 6% too small to 10% too large.", "The ground state's moments on plutonium are the spins alone, without the orbital moments that spin–orbit coupling brings. The real moments on plutonium, and their order, may be quite different, and in many such metals they vanish.", "DFT can miss strong correlation in the 5f bands of plutonium, so the real states at the Fermi level may be quite different.", "r²SCAN can give a metal moments that are too large, or that the real one lacks, and can choose the wrong order."], "values": {"filled_shells": {"Pu 6d": {"electrons_per_atom": 2.7, "centre_eV": -3.02, "lower_mark_eV": -9.0, "upper_mark_eV": -0.5}, "Pu 5f": {"electrons_per_atom": 5.4, "centre_eV": -1.05, "lower_mark_eV": -1.8, "upper_mark_eV": -0.4}, "Zn 3d": {"electrons_per_atom": 9.9, "centre_eV": -7.96, "lower_mark_eV": -8.5, "upper_mark_eV": -7.5}, "Si 3p": {"electrons_per_atom": 2.8, "centre_eV": -3.52, "lower_mark_eV": -7.5, "upper_mark_eV": -1.2}}, "states_at_the_fermi_level_per_eV_per_atom": 0.76, "mean_states_per_eV_per_atom_in_ranges_from_the_fermi_level": {"−1.5 to 0 eV": 1.43, "−0.3 to 0 eV": 0.69, "0 to 0.3 eV": 1.04, "0 to 1.5 eV": 0.73}, "shares_at_the_fermi_level_percent": {"Pu 5f": 74, "Pu 6d": 16, "Si 3p": 7, "the rest": 4}, "states_at_the_fermi_level_per_eV_per_atom_of_its_element": {"Pu 6d": 0.35, "Pu 5f": 1.67, "Zn 3d": 0.012, "Si 3p": 0.1}}, "structure": {"cell": {"a": 8.244, "b": 8.117, "c": 14.048}, "sites": [["Pu", "8f", 0.25, 0.25, 0.25], ["Pu", "8g", 0.2439, 0, 0], ["Zn", "8i", 0, 0, 0.3339], ["Si", "8i", 0, 0, 0.1663], ["Si", "16m", 0, 0.2506, 0.0831]], "relaxed_in": "r²SCAN", "starting_structure": "a calculated one from the Alexandria database"}, "ground_state": {"method": "r²SCAN", "program": "our DFT code", "energy_above_hull_meV_per_atom": 0, "magnetic_order": "antiferromagnetic"}, "notes_on_the_results": {"notes": ["Within 1.5 eV of the Fermi level the density of states, per eV and atom and averaged over about 0.1 eV, is highest (2.58) at −1.40 eV. It stays above half of that from −1.58 to −1.07 eV, which reaches beyond those 1.5 eV. Within 1.5 eV of the Fermi level it is lowest (0.30) at +0.80 eV."]}, "run_times": {"this_property": ["Our DFT code, r²SCAN single point with density of states, with its SCF unconverged (24 atoms, 140 k-points, 702-point k-mesh for the density of states, spin-polarised): 4.3 min on 16 vCPUs (AMD EPYC).", "Our DFT code, r²SCAN single point with density of states (24 atoms, 140 k-points, 702-point k-mesh for the density of states, spin-polarised): 25 min on 32 vCPUs (AMD EPYC).", "Together these used 14 vCPU-hours."]}}